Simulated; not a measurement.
{"formula": "Sr3AuSn3Bi2", "space_group": "P-62m", "property": "orbital make-up of the electronic states", "method": {"name": "r²SCAN+rVV10, with Löwdin's projections of the states", "program": "our DFT code", "known_error": "In our tests on 61 crystals, our DFT code and VASP agreed within 0.05 eV on a centre and 1 point on a share nine times in ten, but another choice of orbitals often changes a share by 10 to 60% of itself, and typically moves a centre by 0.1 eV, or by 0.3 for an early metal's d and 0.7 for a metal's p."}, "notes": ["Our DFT code projects the states on free atoms' orbitals, made orthogonal by Löwdin's method, and our own script averages over energy, so counts and shares are approximate.", "A shell's centre is the mean energy of the middle 80% of its filled states, over all its element's atoms, and its marks are the means around their 10% and 90% points. Its count includes its share of the bonds, so a formally empty shell has one too.", "Energies are from the Fermi level, and states are counted down to −12 eV, or −17 for Sn 5s, Sn 5p, Bi 6s and Bi 6p. A shell may have gaps between its marks, so its centre is a mean and needn't be a level. Weight in a distant band can pull a mark far out, and the centre too.", "Densities of states are of both spins, and are converged to about 5%, except beside narrow peaks and in dips. Those at the Fermi level are averaged over about 0.1 eV, so beside a steep edge they take in its tail.", "The rest of the states lies in shells that aren't named, such as most elements' outer s, or in no orbital, as between the atoms. Most metals' empty p shells aren't projected on, so their neighbours' counts and shares take in part of that weight.", "The empty d shell of Sr is projected on for the shares, and not for the counts.", "The d shell of Sr is wide enough to take in part of the neighbours' states, so its weight at the Fermi level can be too high.", "These states are calculated without spin–orbit coupling, which would split Au 5d, Bi 6p and Sn 5p."], "structure": {"cell": {"a": 8.346, "c": 4.55}, "sites": [["Sr", "3f", 0.3912, 0, 0], ["Au", "1a", 0, 0, 0], ["Sn", "3g", 0.7739, 0, 0.5], ["Bi", "2d", "1/3", "2/3", 0.5]], "relaxed_in": "r²SCAN+rVV10", "starting_structure": "a calculated one from the Alexandria database"}, "values": {"filled_shells": {"Au 5d": {"electrons_per_atom": 9.7, "centre_eV": -4.96, "lower_mark_eV": -5.9, "upper_mark_eV": -4.0}, "Sn 5s": {"electrons_per_atom": 1.7, "centre_eV": -6.96, "lower_mark_eV": -9.6, "upper_mark_eV": -2.0}, "Sn 5p": {"electrons_per_atom": 2.9, "centre_eV": -2.66, "lower_mark_eV": null, "upper_mark_eV": -0.5}, "Bi 6s": {"electrons_per_atom": 1.8, "centre_eV": -11.03, "lower_mark_eV": -11.4, "upper_mark_eV": -7.3}, "Bi 6p": {"electrons_per_atom": 4.1, "centre_eV": -2.36, "lower_mark_eV": -4.6, "upper_mark_eV": -0.9}}, "states_at_the_fermi_level_per_eV_per_atom": 0.47, "mean_states_per_eV_per_atom_in_ranges_from_the_fermi_level": {"−1.5 to 0 eV": 0.44, "−0.3 to 0 eV": 0.42, "0 to 0.3 eV": 0.46, "0 to 1.5 eV": 0.43}, "shares_at_the_fermi_level_percent": {"Sn 5p": 36, "Bi 6p": 23, "Sr 4d": 23, "Sn 5s": 8, "Au 5d": 3, "Bi 6s": 2, "the rest": 6}, "states_at_the_fermi_level_per_eV_per_atom_of_its_element": {"Sr 4d": 0.32, "Au 5d": 0.13, "Sn 5s": 0.11, "Sn 5p": 0.5, "Bi 6s": 0.034, "Bi 6p": 0.48}}, "ground_state": {"method": "r²SCAN+rVV10", "program": "our DFT code", "energy_above_hull_meV_per_atom": 51, "magnetic_order": "none"}, "notes_on_the_results": {"notes": ["Part of Sn 5p lies far down, among the s bands, which pull its lower mark down to −6.6 eV, so that isn't given as a value.", "Within 1.5 eV of the Fermi level the density of states, per eV and atom and averaged over about 0.1 eV, is highest (0.63) at +0.95 eV. Within 1.5 eV of the Fermi level it is lowest (0.28) at +1.25 eV."]}, "run_times": {"this_property": ["Our DFT code, r²SCAN+rVV10 single point with density of states, 2 runs (9 atoms, 200 k-points, 1,215-point k-mesh for the density of states): 30 s each on 16 vCPUs (AMD EPYC).", "Of these, the runs added for the analysis of the shells (methods run: r²SCAN+rVV10) used 8.0 vCPU-minutes.", "Of these, the runs added for the analysis of the Fermi level (methods run: r²SCAN+rVV10) used 8.0 vCPU-minutes.", "A calculation may also rest on runs that weren't added for it."]}}